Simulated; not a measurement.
{"material": "amorphous SiO₂/largely crystalline HfO₂ with an oxide layer of 75% Be and 25% Ti", "family": "dipole layers between amorphous silica and largely crystalline hafnia", "design": {"dopant": "Ti", "codopant": "Be", "share": 75}, "added_cations_1e14_per_cm2": {"Be": 5.44, "Ti": 1.81}, "method": "Learned potentials made this structure. NEP89 quenched the two films, and PET-MAD relaxed them, and then, with every mass set to 25 u, melted the middle of the stack at 5000 K, held it at 3200 K for 4.5 ps, cooled it to 1400 K in 9 ps and then to 100 K, and relaxed it. r²SCAN at 500 eV (PAW, Γ point, dipole correction) then relaxed it for up to 12 steps, towards 0.12 eV/Å. Atoms tagged 0 stayed where the potentials put them, and those tagged 2 moved as one body. The undoped stacks' and crystalline oxides' values were calculated beforehand in the DFT code, with the same PAW files. A threshold shift is the vacuum step of a blank, which is the same stack with a layer of HfO₂, less this stack's.", "check_against_measurements": "This method missed its check: for six elements, differences between mean shifts were 0.32 V off, where 0.25 was allowed and predicting no change gives 0.44. That supports a large change's direction, and not its size. The other quantities are unchecked. No measured shift was compared for Be. Measured with Ti alone, in other stacks: about +0.25 V for 1 nm of its oxide (Maeng et al., Applied Physics Letters 96, 082905, 2010).", "limits": "There is no silicon channel, gate metal or fixed charge, and the layer was put at the interface by hand. The potentials have no explicit long-range electrostatics. PET-MAD's energies favour large dipoles more than r²SCAN's do, so it probably exaggerates differences between layers. The slab's free faces can set its gap. The melt's height is fixed by an assumed volume for each oxide, which the added thickness mostly repeats.", "note": "This is one small glass. Its step scatters from glass to glass by 0.6 to 1.2 V, depending on the layer, so only the mean of many is a prediction. A state's shares are as the DFT code divides it among the atoms, and another division would give other shares.", "zero_of_the_shifts": "The blank only adds HfO₂ to HfO₂, which should shift nothing, yet its vacuum step lies 0.26 ± 0.05 V from that of the stack with no layer, for an unknown cause. So the zero of these shifts is unsure by about that much, and those from the blank were mostly more negative than the measured ones.", "threshold_shift_of_all_cells_V": {"mean": 0.125, "standard_error": 0.074, "cells": 128, "mean_from_the_stack_with_no_layer": 0.389}, "r2SCAN": {"vacuum_step_hafnia_less_silica_eV": -1.305, "slab_gap_eV": 3.473, "highest_filled_state_shares": {"O": 0.95, "Si": 0.0, "Hf": 0.05, "Ti": 0.0, "Be": 0.0}, "lowest_empty_state_shares": {"O": 0.23, "Si": 0.0, "Hf": 0.06, "Ti": 0.7, "Be": 0.0}, "threshold_shift_V": -0.064, "largest_force_left_eV_per_angstrom": 0.073, "dopants": {"Be": {"effective_coordination_number": 3.2, "oxygen_bond_angstrom": 1.56, "share_of_its_oxygens_on_Si": 0.44, "share_of_its_oxygens_on_Hf": 0.83}, "Ti": {"effective_coordination_number": 4.29, "oxygen_bond_angstrom": 1.846, "share_of_its_oxygens_on_Si": 0.12, "share_of_its_oxygens_on_Hf": 0.88}}, "Si_O_Si_bridges": 39, "oxygens_on_one_Si": 18, "O_O_bonds": 0}, "structure_from_the_learned_potentials": {"cell_angstrom": [10.5, 10.5, 28.0], "elements": "O O Si O O O O Si Si O O Si O O O Si O O Si Si Si O O Si O O O Si O O Si Si O O O O O Si Si O O O Si Si O O Si O O Si O O O O O O O O O Si O Si Si O O O O Si Si O O Si Hf O O O Hf Hf O O O Hf O Hf O Hf Hf O O Hf Hf O O O O Hf O O O O Hf Hf O Hf Hf O O O O O O O O O Hf Hf Hf Hf O O O O O Hf O O Hf O O O O Hf O O O Hf Hf O O O Hf O O O Ti Ti Be O Be O Be Be Be O O O Be O O O O O", "tags": "100010111010110001101101111100110011101101010001000101011110010100001000112212121111212222222122211212122112112211121222122111111112122211221221111111111111111111", "positions_angstrom": [[10.442, 2.728, 10.006], [0.514, 7.755, 8.019], [7.578, 5.099, 6.057], [5.448, 2.96, 7.411], [0.538, 2.42, 12.514], [6.96, 9.418, 5.84], [1.671, 7.117, 13.91], [9.923, 3.444, 13.178], [2.982, 0.337, 9.581], [1.35, 4.02, 5.473], [2.278, 3.531, 10.79], [0.034, 3.964, 6.457], [1.819, 0.969, 10.558], [6.942, 5.283, 14.388], [3.249, 5.728, 5.703], [6.077, 6.374, 8.311], [7.47, 6.648, 5.483], [10.073, 6.36, 9.989], [1.168, 2.375, 10.99], [3.808, 7.034, 6.467], [8.911, 3.108, 10.308], [8.849, 2.863, 14.192], [5.039, 7.69, 5.638], [1.66, 8.53, 13.006], [3.993, 5.575, 11.351], [7.772, 9.782, 10.292], [7.862, 1.876, 10.264], [5.128, 0.677, 14.544], [6.71, 7.757, 7.744], [0.316, 5.029, 7.649], [7.907, 0.544, 9.301], [4.481, 9.701, 12.04], [4.504, 6.445, 7.841], [2.979, 3.756, 7.544], [4.52, 3.687, 16.807], [4.045, 10.117, 10.551], [0.246, 4.718, 13.805], [4.164, 3.02, 8.368], [1.668, 5.309, 17.675], [0.78, 9.558, 13.89], [4.05, 3.232, 5.22], [2.038, 5.93, 9.373], [5.555, 2.891, 5.805], [1.578, 5.581, 13.436], [9.461, 0.794, 8.651], [3.743, 1.508, 8.777], [9.966, 0.881, 7.122], [5.818, 8.79, 11.876], [0.534, 10.145, 6.809], [2.902, 4.169, 5.953], [2.411, 9.718, 8.548], [6.218, 6.197, 9.878], [6.595, 4.036, 5.293], [3.746, 1.405, 15.046], [0.008, 2.388, 6.845], [0.892, 8.255, 11.624], [5.185, 9.719, 15.312], [8.367, 4.328, 9.467], [1.429, 5.728, 11.772], [0.559, 6.25, 8.66], [9.084, 4.483, 5.891], [7.439, 8.991, 11.687], [1.488, 8.949, 7.463], [4.576, 3.956, 9.592], [8.576, 0.774, 6.311], [6.12, 1.372, 5.63], [6.996, 5.216, 7.592], [7.029, 0.372, 6.566], [2.587, 5.114, 10.679], [2.605, 8.134, 6.577], [6.599, 0.377, 8.19], [6.583, 7.89, 6.12], [8.958, 3.765, 18.178], [5.655, 8.594, 18.304], [6.52, 5.535, 22.772], [1.602, 0.287, 20.966], [4.595, 3.691, 18.731], [2.712, 9.034, 21.248], [6.434, 7.462, 15.857], [9.378, 3.785, 20.767], [6.473, 1.442, 14.923], [3.296, 3.503, 15.361], [10.13, 1.881, 17.649], [4.475, 7.143, 18.719], [4.078, 2.037, 22.736], [9.249, 0.318, 18.486], [0.126, 0.283, 22.353], [4.132, 0.287, 20.772], [9.327, 2.036, 22.727], [2.715, 2.036, 21.256], [7.962, 5.534, 21.244], [9.325, 5.539, 22.723], [6.522, 9.03, 22.772], [8.992, 9.774, 16.194], [1.269, 2.035, 22.78], [5.377, 0.281, 22.357], [4.129, 3.784, 20.772], [8.235, 8.933, 19.068], [3.127, 2.072, 19.186], [6.848, 3.782, 20.965], [5.097, 5.219, 13.217], [5.376, 7.281, 22.35], [0.848, 6.744, 17.772], [5.376, 3.782, 22.358], [7.964, 2.033, 21.25], [5.504, 5.479, 18.824], [1.813, 2.316, 16.148], [1.599, 3.784, 20.966], [2.931, 4.719, 13.669], [5.132, 3.579, 14.283], [9.376, 7.283, 20.761], [6.848, 0.283, 20.962], [8.722, 4.767, 16.286], [0.588, 4.097, 17.947], [7.132, 3.306, 15.192], [0.124, 3.784, 22.355], [9.566, 7.344, 18.713], [2.712, 5.536, 21.25], [1.268, 5.537, 22.774], [9.38, 0.288, 20.765], [2.245, 5.047, 16.217], [4.126, 7.282, 20.766], [6.521, 2.031, 22.776], [7.194, 8.976, 17.182], [7.253, 3.044, 17.196], [9.046, 3.942, 11.817], [9.385, 9.25, 14.37], [5.555, 1.91, 18.922], [2.219, 10.116, 16.401], [7.368, 0.4, 17.678], [6.378, 4.746, 11.737], [0.124, 7.284, 22.347], [2.966, 8.78, 19.139], [1.595, 7.285, 20.955], [4.079, 9.032, 22.722], [7.962, 9.033, 21.242], [7.966, 5.682, 10.883], [3.208, 9.007, 12.798], [6.846, 7.284, 20.955], [1.27, 9.031, 22.772], [1.882, 8.672, 17.552], [9.328, 9.035, 22.718], [4.077, 5.537, 22.727], [8.455, 7.325, 17.113], [8.066, 6.291, 15.522], [4.743, 7.938, 15.447], [0.528, 6.926, 11.097], [8.203, 2.084, 19.21], [5.262, 4.963, 10.502], [2.828, 5.388, 18.872], [2.488, 0.952, 15.853], [4.331, 1.114, 19.392], [6.913, 1.8, 18.177], [8.088, 9.745, 12.964], [4.593, 6.963, 14.008], [4.93, 0.469, 12.941], [0.856, 2.662, 17.256], [0.161, 9.212, 18.458], [3.556, 7.476, 16.839], [8.069, 7.504, 11.6], [8.619, 5.526, 19.083], [9.136, 7.307, 14.476]]}, "structure_after_r2SCAN": {"cell_angstrom": [10.5, 10.5, 28.0], "elements": "O O Si O O O O Si Si O O Si O O O Si O O Si Si Si O O Si O O O Si O O Si Si O O O O O Si Si O O O Si Si O O Si O O Si O O O O O O O O O Si O Si Si O O O O Si Si O O Si Hf O O O Hf Hf O O O Hf O Hf O Hf Hf O O Hf Hf O O O O Hf O O O O Hf Hf O Hf Hf O O O O O O O O O Hf Hf Hf Hf O O O O O Hf O O Hf O O O O Hf O O O Hf Hf O O O Hf O O O Ti Ti Be O Be O Be Be Be O O O Be O O O O O", "tags": "100010111010110001101101111100110011101101010001000101011110010100001000112212121111212222222122211212122112112211121222122111111112122211221221111111111111111111", "positions_angstrom": [[10.413, 2.754, 10.006], [0.514, 7.755, 8.019], [7.578, 5.099, 6.057], [5.448, 2.96, 7.411], [0.501, 2.407, 12.511], [6.96, 9.418, 5.84], [1.639, 7.084, 13.924], [9.884, 3.42, 13.189], [2.968, 0.345, 9.586], [1.35, 4.02, 5.473], [2.26, 3.524, 10.792], [0.034, 3.964, 6.457], [1.78, 0.976, 10.532], [6.905, 5.27, 14.44], [3.249, 5.728, 5.703], [6.077, 6.374, 8.311], [7.47, 6.648, 5.483], [10.068, 6.353, 9.981], [1.137, 2.379, 10.985], [3.808, 7.034, 6.467], [8.881, 3.109, 10.317], [8.823, 2.842, 14.22], [5.039, 7.69, 5.638], [1.63, 8.499, 13.023], [3.96, 5.567, 11.369], [7.769, 9.774, 10.297], [7.852, 1.863, 10.268], [5.111, 0.639, 14.615], [6.71, 7.757, 7.744], [0.316, 5.029, 7.649], [7.907, 0.535, 9.305], [4.452, 9.688, 12.07], [4.504, 6.445, 7.841], [2.979, 3.756, 7.544], [4.468, 3.668, 16.88], [4.01, 10.145, 10.592], [0.2, 4.698, 13.818], [4.164, 3.02, 8.368], [1.639, 5.288, 17.73], [0.75, 9.521, 13.916], [4.05, 3.232, 5.22], [2.029, 5.935, 9.388], [5.555, 2.891, 5.805], [1.542, 5.548, 13.452], [9.461, 0.794, 8.651], [3.743, 1.508, 8.777], [9.966, 0.881, 7.122], [5.796, 8.791, 11.876], [0.534, 10.145, 6.809], [2.902, 4.169, 5.953], [2.411, 9.718, 8.548], [6.204, 6.191, 9.879], [6.595, 4.036, 5.293], [3.737, 1.371, 15.126], [0.008, 2.388, 6.845], [0.868, 8.228, 11.638], [5.202, 9.688, 15.399], [8.329, 4.336, 9.49], [1.388, 5.698, 11.787], [0.559, 6.25, 8.66], [9.084, 4.483, 5.891], [7.419, 8.988, 11.693], [1.488, 8.949, 7.463], [4.584, 3.947, 9.597], [8.576, 0.774, 6.311], [6.12, 1.372, 5.63], [6.996, 5.216, 7.592], [7.029, 0.372, 6.566], [2.556, 5.11, 10.697], [2.605, 8.134, 6.577], [6.599, 0.377, 8.19], [6.583, 7.89, 6.12], [8.929, 3.745, 18.226], [5.636, 8.567, 18.398], [6.51, 5.519, 22.845], [1.591, 0.271, 21.039], [4.574, 3.664, 18.802], [2.702, 9.018, 21.321], [6.371, 7.399, 15.965], [9.367, 3.769, 20.84], [6.449, 1.432, 14.969], [3.265, 3.476, 15.422], [10.088, 1.856, 17.679], [4.45, 7.124, 18.792], [4.067, 2.021, 22.809], [9.221, 0.303, 18.555], [0.115, 0.267, 22.426], [4.121, 0.271, 20.845], [9.316, 2.02, 22.8], [2.704, 2.02, 21.33], [7.952, 5.518, 21.317], [9.314, 5.523, 22.796], [6.511, 9.014, 22.846], [8.927, 9.736, 16.206], [1.258, 2.019, 22.853], [5.366, 0.265, 22.43], [4.118, 3.768, 20.846], [8.212, 8.911, 19.131], [3.109, 2.046, 19.25], [6.837, 3.766, 21.038], [5.061, 5.194, 13.263], [5.365, 7.266, 22.423], [0.82, 6.722, 17.843], [5.365, 3.767, 22.431], [7.953, 2.018, 21.323], [5.47, 5.461, 18.91], [1.78, 2.281, 16.198], [1.588, 3.769, 21.04], [2.886, 4.678, 13.698], [5.103, 3.571, 14.348], [9.365, 7.267, 20.834], [6.838, 0.267, 21.036], [8.684, 4.75, 16.334], [0.559, 4.072, 17.994], [7.108, 3.288, 15.242], [0.113, 3.768, 22.429], [9.533, 7.327, 18.776], [2.702, 5.52, 21.323], [1.257, 5.521, 22.847], [9.369, 0.272, 20.838], [2.213, 5.026, 16.267], [4.116, 7.266, 20.839], [6.51, 2.015, 22.849], [7.159, 8.956, 17.247], [7.211, 3.023, 17.249], [8.999, 3.914, 11.84], [9.352, 9.24, 14.391], [5.547, 1.886, 19.003], [2.19, 10.075, 16.44], [7.346, 0.378, 17.753], [6.337, 4.75, 11.77], [0.113, 7.268, 22.421], [2.934, 8.762, 19.211], [1.584, 7.269, 21.029], [4.068, 9.016, 22.796], [7.952, 9.017, 21.315], [7.917, 5.671, 10.916], [3.181, 8.969, 12.808], [6.836, 7.268, 21.028], [1.259, 9.015, 22.846], [1.855, 8.658, 17.625], [9.317, 9.019, 22.791], [4.066, 5.521, 22.801], [8.435, 7.312, 17.164], [8.033, 6.28, 15.58], [4.704, 7.904, 15.517], [0.506, 6.907, 11.099], [8.181, 2.078, 19.273], [5.233, 4.968, 10.525], [2.791, 5.359, 18.932], [2.47, 0.924, 15.918], [4.314, 1.096, 19.463], [6.897, 1.782, 18.244], [8.06, 9.738, 12.976], [4.559, 6.924, 14.077], [4.894, 0.425, 13.016], [0.81, 2.645, 17.289], [0.124, 9.198, 18.505], [3.527, 7.452, 16.916], [8.054, 7.499, 11.602], [8.604, 5.505, 19.142], [9.081, 7.305, 14.514]]}, "run_times": ["melt and quench of 2 cells with the learned potential PET-MAD, 64 runs (162 atoms): 3,351 to 7,059 s each on 4 vCPUs (AMD EPYC).", "r²SCAN relaxation, 128 runs (162 atoms): 124 to 1,234 s each on 16 vCPUs (AMD EPYC, Intel Xeon).", "HSE06 single point, 4 runs (162 atoms): 381 to 1,154 s each on 16 vCPUs (AMD EPYC, Intel Xeon)."]}